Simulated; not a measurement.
{"formula": "CsRuCl6", "space_group": "R-3m", "property": "altermagnetism and spin splitting", "method": {"name": "r²SCAN+rVV10", "program": "dft", "known_error": "Its classing of a given order agreed with a second analysis for all 137 antiferromagnets in our tests, so it is as sure as the calculated order and structure."}, "notes": ["In the calculated order, spins are opposed in all of the Ru–Ru pairs at 6.18 Å and in none at 7.95 Å. The real crystal's pattern can be another.", "The remaining notes are on the crystal's structure and ground state.", "Without a U, the gap in r²SCAN+rVV10 of a compound with moments on an open d shell can be several times too narrow.", "r²SCAN+rVV10 can choose the wrong magnetic order, or give one to a crystal that really has none."], "caution": "The crystal's structure or ground state is in some doubt; see the notes after the results.", "structure": {"cell": {"a": 9.479, "c": 8.641}, "sites": [["Cs", "3a", 0, 0, 0], ["Ru", "3b", 0, 0, 0.5], ["Cl", "18h", 0.1145, 0.8855, 0.6543]], "relaxed_in": "r²SCAN+rVV10", "starting_structure": "a calculated one, made by putting other elements into a structure from the Materials Project or the Crystallography Open Database and relaxing it with the learned potential PET-OMat"}, "values": {"is_altermagnet": false, "largest_spin_moment_within_a_sphere_μB": 1.76}, "ground_state": {"method": "r²SCAN+rVV10", "program": "dft", "energy_above_hull_meV_per_atom": 9, "magnetic_order": "antiferromagnetic"}, "notes_on_the_results": {"notes": ["It isn't an altermagnet, since a translation takes one spin's atoms to the other's, which makes the two spins' bands the same at every k-point. None of the orders that were searched is one.", "The remaining notes are on the crystal's structure and ground state.", "The ground state leaves out spin–orbit coupling, which is strong on Ru, and can change or remove the moments, and with them the order and any gap."]}}